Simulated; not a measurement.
{"formula": "LuPd", "space_group": "Pm-3m", "property": "relaxed structure and ground state", "method": {"name": "optB86b-vdW", "program": "VASP 6.6.1", "in_general": "The crystal is relaxed with density functional theory in VASP, a plane-wave PAW code, using optB86b-vdW, a nonlocal van der Waals functional, with spin. DFT starts from a learned potential's guess (PET-MAD or PET-OMat) where that lies near the starting structure, and from the starting structure too where the guess goes far. A few collinear magnetic orders are tried wherever a moment survives, and the relaxation keeps the starting symmetry unless such an order lowers it. All this is at 0 K, for perfectly ordered crystals, without zero-point energy, spin–orbit coupling or a Hubbard U. VASP gives the energies, forces and stresses, and our own optimiser moves the atoms and the cell, with the stress corrected for the finite cutoff."}, "structure": {"cell": {"a": 3.41}, "sites": [["Lu", "1a", 0, 0, 0], ["Pd", "1b", 0.5, 0.5, 0.5]], "relaxed_in": "optB86b-vdW", "starting_structure": "a measured one from the Crystallography Open Database", "before_relaxation": {"space_group": "Pm-3m", "cell": {"a": 3.422}, "sites": [["Lu", "1a", 0, 0, 0], ["Pd", "1b", 0.5, 0.5, 0.5]]}}, "values": {"volume_Å3_per_atom": 19.82, "density_g_per_cm3": 11.79, "formation_energy_eV_per_atom": -0.93, "band_gap_eV": 0.0, "magnetic_order": "none"}, "measured": ["Measured at an unlisted temperature: a = 3.422 Å (Walter and Wohlleben, Physical Review B 35, 3576, 1987; COD 1523057). The relaxed volume is 1.1% smaller."], "notes_on_the_results": {"notes": ["Relaxed LuPd: space group Pm-3m, 2 atoms in the primitive cell, 19.82 Å³ per atom, 11.79 g/cm³", "Neighbours: Lu has 8 Pd at 2.95 Å and 6 Lu at 3.41 Å. Pd has 8 Lu at 2.95 Å and 6 Pd at 3.41 Å.", "Formation energy: −0.930 eV per atom, from hcp Lu (space group P6_3/mmc) and fcc Pd (space group Fm-3m, ferromagnetic in optB86b-vdW, unlike the real metal).", "Magnetism: no moments. No lower state came from starting with parallel spins.", "Band gap (optB86b-vdW): none, so it is a metal. The density of states at the Fermi level, averaged over about 0.1 eV, is 0.57 per eV per atom."]}, "run_times": {"this_calculation": ["VASP, optB86b-vdW single point, 3 runs (2 atoms, light settings): from 12 s (108 k-points, spin-polarised) to 29 s (11×11×11 k-mesh, spin-polarised) on 16 vCPUs (AMD EPYC), summing to 57 s.", "The learned potential PET-OMat, finite-difference Hessian to precondition DFT's relaxation, 2 runs (2 atoms): 8 to 9 s each on 4 vCPUs (AMD EPYC).", "VASP, optB86b-vdW relaxation, 2 runs (2 atoms): 55 s (2,916 k-points, 3 steps) and 58 s (1,372 k-points, 4 steps) on 16 vCPUs (AMD EPYC).", "VASP, optB86b-vdW single point with band energies (2 atoms, 1,024 k-points, bands at 118 k-points): 23 s on 16 vCPUs (AMD EPYC).", "Together these used 53 vCPU-minutes."]}}